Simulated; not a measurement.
{"formula": "TiCrIrAl", "space_group": "F-43m", "property": "Bader charges", "method": {"name": "r²SCAN, with Bader's analysis of the density", "program": "our DFT code", "known_error": "In our tests on over 100 crystals, our DFT code's and VASP's mean charges of an element differed by 0.01 e in the median, and by about 0.3 e at most, in perchlorates, where our DFT code's match a calculation with all the electrons."}, "notes": ["Sites are numbered by element in the order of the structure's list, and are given only where an element's atoms differ by 0.05 e or more.", "A range is over the atoms of one site, which the magnetic order or its distortion makes unlike.", "A Bader charge is not an oxidation state: in a salt it's usually smaller, and in an alloy it also counts how the atoms share the space.", "Our own script averages the atoms' charges, and gives any maximum of the density on a bond between two like atoms of a non-metal or metalloid to those atoms.", "Electrons between the atoms, as in an electride, count as an atom's unless the density has a maximum there.", "The values leave out spin–orbit coupling.", "The remaining notes are on the crystal's structure and ground state.", "r²SCAN puts the magnetic metals Cr, Fe and Co too low in energy beside many of their compounds, so one that has been made can seem unstable, most of all where that element is among its competing phases.", "r²SCAN can give a metal moments that are too large, or that the real one lacks, and can choose the wrong order."], "caution": "The crystal's structure or ground state is in some doubt; see the notes after the results.", "values": {"mean_charges_e": {"Ti": 1.37, "Cr": 0.12, "Ir": -3.26, "Al": 1.77}, "charges_of_unlike_sites_e": {"Cr": {"from": -0.03, "to": 0.27}, "Ir": {"from": -3.33, "to": -3.19}}, "mean_basin_volumes_Å3": {"Ti": 9.3, "Cr": 13.1, "Ir": 27.5, "Al": 6.4}}, "structure": {"cell": {"a": 6.081}, "sites": [["Ti", "4a", 0, 0, 0], ["Cr", "4c", 0.25, 0.25, 0.25], ["Ir", "4d", 0.75, 0.75, 0.75], ["Al", "4b", 0.5, 0.5, 0.5]], "relaxed_in": "r²SCAN", "starting_structure": "a calculated one from the Open Quantum Materials Database"}, "ground_state": {"method": "r²SCAN", "program": "our DFT code", "energy_above_hull_meV_per_atom": 38, "magnetic_order": "ferromagnetic", "kind_of_order_is_decided_in_this_method": false}, "notes_on_the_results": {"notes": ["The remaining notes are on the crystal's structure and ground state.", "The magnetic order is undecided, since the lowest states are too close to rank with confidence.", "A distortion to a lower symmetry shifts atoms by up to 0.06 Å, which is averaged out in the structure that is given.", "Spin–orbit coupling takes the ground state's density of states at the Fermi level from 0.69 to 0.29 per eV per atom. So large a change may come from a sharp peak, and is then unreliable."]}, "run_times": {"this_property": ["Our DFT code, r²SCAN single point with Bader charges (16 atoms, 1,024 k-points, spin-polarised): 2.3 min on 16 vCPUs (AMD EPYC)."]}}